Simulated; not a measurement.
{"material": "amorphous Y₀.₉B₀.₁O₁.₅ on GaN", "family": "amorphous insulators on GaN and silicon carbide", "design": {"channel": "GaN", "host": "Y", "guest": "B", "share": 0.1, "nitrogen": 0}, "what": "one periodic stack of amorphous Y₀.₉B₀.₁O₁.₅ and GaN(0001), with two interfaces", "formula": "Ga120Y38B4H18N120O72", "method": "Quenched from the melt with the learned potential PET-MAD, and partly relaxed in r²SCAN with the channel's inner planes held. The barriers use this stack's line-up, HSE06 edges for the channel, and dielectric-dependent PBE0 edges for the vibrating glass. The channel is two mirrored halves, whose backs are capped with hydrogen and face each other across a gap.", "check_against_measurements": {"summary": "Barriers for holes were compared with 18 photoemission values from three groups, mostly of simple oxides on GaN. A change of insulator within one group's values was 0.63 eV off, against 1.03 eV for predicting no change, but among the metal oxides alone it was hardly better than predicting no change. Barriers for electrons failed the same check (1.6 eV off, no better than no change), and oxynitrides, the interface's own dipole and the other properties are unchecked.", "properties": {"barrier for holes": {"bar": "missed, with an error in a change of 0.63 eV, where 0.5 was allowed and predicting no change gives 1.03", "least_change_taken_as_resolved": "0.65 eV"}}, "failed": {"barrier for electrons": "an error in a change of 1.63 eV, against a bar of 0.50 and 1.60 for predicting no change"}}, "known_limit": "Against 12 measured cases on GaN and SiC, ten of this method's conduction edges were within about 0.8 eV, as often high as low. MgO's was about 3 eV too low, and that of an oxide of Al and Ti 1.5 eV too high. So a change in the barrier for electrons between insulators was no better than predicting none.", "caveats": ["By our own rule, a cell is partly crystallised if its cations' strongest Bragg peak is over half a perfect crystal's. Glassy ones have 0.15 to 0.4 of it, and some lie between.", "The hybrid's gaps of these glasses can miss those of real films by about 2 eV either way. Silica's is 9.9 eV against a measured 8.9 (Afanas'ev and Stesmans, 2000), and MgO's barriers on GaN are 2.3 eV for holes and 0.1 for electrons, against a measured 1.2 and 2.8 (Supardan and colleagues, 2019)."], "quench_ps": 13.8, "partly_crystallised": false, "strongest_bragg_peak_of_the_cations": 0.342, "barriers_ev": {"electrons": 1.868, "holes": 0.925}, "r2scan_gap_at_one_k_point_ev": 2.031, "largest_force_left_ev_angstrom": 0.041, "structure_from_learned_potential": {"lattice_angstrom": [[9.567, 5.524, 0.0], [-9.567, 5.524, 0.0], [0.0, 0.0, 46.364]], "sites_fractional": [["Ga", 0.9879, 0.4881, 0.6063], ["Ga", 0.167, 0.8278, 0.6063], ["Ga", 0.9943, 0.9914, 0.6049], ["Ga", 0.1686, 0.3364, 0.6073], ["Ga", 0.3336, 0.6647, 0.5985], ["Ga", 0.3197, 0.1582, 0.608], ["Ga", 0.5072, 0.4946, 0.6067], ["Ga", 0.6643, 0.8339, 0.6066], ["Ga", 0.5033, 0.0083, 0.6071], ["Ga", 0.6636, 0.3294, 0.595], ["Ga", 0.8356, 0.6687, 0.6058], ["Ga", 0.8382, 0.1612, 0.607], ["N", 0.1604, 0.6558, 0.5919], ["N", 0.332, 0.9985, 0.5925], ["N", 0.1607, 0.1661, 0.5921], ["N", 0.3409, 0.4997, 0.5918], ["N", 0.497, 0.8376, 0.5916], ["N", 0.4911, 0.3222, 0.5908], ["N", 0.6666, 0.6666, 0.5921], ["N", 0.8285, 0.9949, 0.5907], ["N", 0.6727, 0.1655, 0.5907], ["N", 0.8304, 0.4991, 0.5897], ["N", 0.0036, 0.8273, 0.5904], ["N", 0.0002, 0.3305, 0.5918], ["Ga", 0.1642, 0.6657, 0.549], ["Ga", 0.3331, 0.0002, 0.5502], ["Ga", 0.1655, 0.1663, 0.55], ["Ga", 0.3339, 0.4979, 0.549], ["Ga", 0.5017, 0.8357, 0.549], ["Ga", 0.4958, 0.3316, 0.5483], ["Ga", 0.667, 0.6672, 0.55], ["Ga", 0.833, 0.9994, 0.5493], ["Ga", 0.6679, 0.1637, 0.5483], ["Ga", 0.8356, 0.5027, 0.5479], ["Ga", 0.0006, 0.8328, 0.5492], ["Ga", 0.0, 0.3325, 0.5499], ["N", 0.0, 0.5, 0.5353], ["N", 0.1667, 0.8333, 0.5353], ["N", 0.0, 0.0, 0.5353], ["N", 0.1667, 0.3333, 0.5353], ["N", 0.3333, 0.6667, 0.5353], ["N", 0.3333, 0.1667, 0.5353], ["N", 0.5, 0.5, 0.5353], ["N", 0.6667, 0.8333, 0.5353], ["N", 0.5, 0.0, 0.5353], ["N", 0.6667, 0.3333, 0.5353], ["N", 0.8333, 0.6667, 0.5353], ["N", 0.8333, 0.1667, 0.5353], ["Ga", 0.0, 0.5, 0.4931], ["Ga", 0.1667, 0.8333, 0.4931], ["Ga", 0.0, 0.0, 0.4931], ["Ga", 0.1667, 0.3333, 0.4931], ["Ga", 0.3333, 0.6667, 0.4931], ["Ga", 0.3333, 0.1667, 0.4931], ["Ga", 0.5, 0.5, 0.4931], ["Ga", 0.6667, 0.8333, 0.4931], ["Ga", 0.5, 0.0, 0.4931], ["Ga", 0.6667, 0.3333, 0.4931], ["Ga", 0.8333, 0.6667, 0.4931], ["Ga", 0.8333, 0.1667, 0.4931], ["N", 0.1667, 0.6667, 0.4793], ["N", 0.3333, 1.0, 0.4793], ["N", 0.1667, 0.1667, 0.4793], ["N", 0.3333, 0.5, 0.4793], ["N", 0.5, 0.8333, 0.4793], ["N", 0.5, 0.3333, 0.4793], ["N", 0.6667, 0.6667, 0.4793], ["N", 0.8333, 1.0, 0.4793], ["N", 0.6667, 0.1667, 0.4793], ["N", 0.8333, 0.5, 0.4793], ["N", 0.0, 0.8333, 0.4793], ["N", 1.0, 0.3333, 0.4793], ["Ga", 0.1667, 0.6667, 0.4371], ["Ga", 0.3333, 1.0, 0.4371], ["Ga", 0.1667, 0.1667, 0.4371], ["Ga", 0.3333, 0.5, 0.4371], ["Ga", 0.5, 0.8333, 0.4371], ["Ga", 0.5, 0.3333, 0.4371], ["Ga", 0.6667, 0.6667, 0.4371], ["Ga", 0.8333, 1.0, 0.4371], ["Ga", 0.6667, 0.1667, 0.4371], ["Ga", 0.8333, 0.5, 0.4371], ["Ga", 0.0, 0.8333, 0.4371], ["Ga", 1.0, 0.3333, 0.4371], ["N", 0.0, 0.5, 0.4233], ["N", 0.1667, 0.8333, 0.4233], ["N", 0.0, 0.0, 0.4233], ["N", 0.1667, 0.3333, 0.4233], ["N", 0.3333, 0.6667, 0.4233], ["N", 0.3333, 0.1667, 0.4233], ["N", 0.5, 0.5, 0.4233], ["N", 0.6667, 0.8333, 0.4233], ["N", 0.5, 0.0, 0.4233], ["N", 0.6667, 0.3333, 0.4233], ["N", 0.8333, 0.6667, 0.4233], ["N", 0.8333, 0.1667, 0.4233], ["Ga", 0.0, 0.5, 0.3811], ["Ga", 0.1667, 0.8333, 0.3811], ["Ga", 0.0, 0.0, 0.3811], ["Ga", 0.1667, 0.3333, 0.3811], ["Ga", 0.3333, 0.6667, 0.3811], ["Ga", 0.3333, 0.1667, 0.3811], ["Ga", 0.5, 0.5, 0.3811], ["Ga", 0.6667, 0.8333, 0.3811], ["Ga", 0.5, 0.0, 0.3811], ["Ga", 0.6667, 0.3333, 0.3811], ["Ga", 0.8333, 0.6667, 0.3811], ["Ga", 0.8333, 0.1667, 0.3811], ["N", 0.1667, 0.6667, 0.3673], ["N", 0.3333, 1.0, 0.3673], ["N", 0.1667, 0.1667, 0.3673], ["N", 0.3333, 0.5, 0.3673], ["N", 0.5, 0.8333, 0.3673], ["N", 0.5, 0.3333, 0.3673], ["N", 0.6667, 0.6667, 0.3673], ["N", 0.8333, 1.0, 0.3673], ["N", 0.6667, 0.1667, 0.3673], ["N", 0.8333, 0.5, 0.3673], ["N", 0.0, 0.8333, 0.3673], ["N", 1.0, 0.3333, 0.3673], ["H", 0.3333, 1.0, 0.3453], ["H", 0.1667, 0.1667, 0.3453], ["H", 0.3333, 0.5, 0.3453], ["H", 0.5, 0.8333, 0.3453], ["H", 0.6667, 0.6667, 0.3453], ["H", 0.6667, 0.1667, 0.3453], ["H", 0.8333, 0.5, 0.3453], ["H", 0.0, 0.8333, 0.3453], ["H", 1.0, 0.3333, 0.3453], ["Ga", 0.9977, 0.4983, 0.0005], ["Ga", 0.1748, 0.8353, 0.9995], ["Ga", 0.0111, 0.9995, 0.9985], ["Ga", 0.1596, 0.3295, 0.0021], ["Ga", 0.3268, 0.6553, 0.0002], ["Ga", 0.3373, 0.1832, 0.0006], ["Ga", 0.5078, 0.5037, 0.0018], ["Ga", 0.6592, 0.8304, 0.9996], ["Ga", 0.5018, 0.011, 0.0007], ["Ga", 0.67, 0.3312, 0.0028], ["Ga", 0.8344, 0.6693, 0.9995], ["Ga", 0.8355, 0.1615, 0.9996], ["N", 0.1659, 0.6654, 0.0137], ["N", 0.3345, 0.0089, 0.013], ["N", 0.1652, 0.166, 0.015], ["N", 0.3342, 0.4951, 0.0147], ["N", 0.4928, 0.835, 0.0124], ["N", 0.5067, 0.3368, 0.0154], ["N", 0.6708, 0.673, 0.0146], ["N", 0.8365, 0.994, 0.0122], ["N", 0.6715, 0.1646, 0.0146], ["N", 0.833, 0.5016, 0.0141], ["N", 0.006, 0.8322, 0.0132], ["N", 0.9937, 0.3316, 0.0149], ["Ga", 0.1665, 0.6666, 0.0559], ["Ga", 0.3331, 0.0011, 0.0557], ["Ga", 0.166, 0.1659, 0.0565], ["Ga", 0.3335, 0.4993, 0.0564], ["Ga", 0.499, 0.8335, 0.0555], ["Ga", 0.5005, 0.3336, 0.0569], ["Ga", 0.6678, 0.6679, 0.0563], ["Ga", 0.8343, 0.999, 0.0551], ["Ga", 0.6678, 0.1661, 0.0566], ["Ga", 0.8337, 0.5009, 0.0561], ["Ga", 0.0008, 0.8334, 0.0555], ["Ga", 0.9987, 0.333, 0.0564], ["N", 0.0, 0.5, 0.0698], ["N", 0.1667, 0.8333, 0.0698], ["N", 0.0, 0.0, 0.0698], ["N", 0.1667, 0.3333, 0.0698], ["N", 0.3333, 0.6667, 0.0698], ["N", 0.3333, 0.1667, 0.0698], ["N", 0.5, 0.5, 0.0698], ["N", 0.6667, 0.8333, 0.0698], ["N", 0.5, 0.0, 0.0698], ["N", 0.6667, 0.3333, 0.0698], ["N", 0.8333, 0.6667, 0.0698], ["N", 0.8333, 0.1667, 0.0698], ["Ga", 0.0, 0.5, 0.112], ["Ga", 0.1667, 0.8333, 0.112], ["Ga", 0.0, 0.0, 0.112], ["Ga", 0.1667, 0.3333, 0.112], ["Ga", 0.3333, 0.6667, 0.112], ["Ga", 0.3333, 0.1667, 0.112], ["Ga", 0.5, 0.5, 0.112], ["Ga", 0.6667, 0.8333, 0.112], ["Ga", 0.5, 0.0, 0.112], ["Ga", 0.6667, 0.3333, 0.112], ["Ga", 0.8333, 0.6667, 0.112], ["Ga", 0.8333, 0.1667, 0.112], ["N", 0.1667, 0.6667, 0.1258], ["N", 0.3333, 1.0, 0.1258], ["N", 0.1667, 0.1667, 0.1258], ["N", 0.3333, 0.5, 0.1258], ["N", 0.5, 0.8333, 0.1258], ["N", 0.5, 0.3333, 0.1258], ["N", 0.6667, 0.6667, 0.1258], ["N", 0.8333, 1.0, 0.1258], ["N", 0.6667, 0.1667, 0.1258], ["N", 0.8333, 0.5, 0.1258], ["N", 0.0, 0.8333, 0.1258], ["N", 1.0, 0.3333, 0.1258], ["Ga", 0.1667, 0.6667, 0.1681], ["Ga", 0.3333, 1.0, 0.1681], ["Ga", 0.1667, 0.1667, 0.1681], ["Ga", 0.3333, 0.5, 0.1681], ["Ga", 0.5, 0.8333, 0.1681], ["Ga", 0.5, 0.3333, 0.1681], ["Ga", 0.6667, 0.6667, 0.1681], ["Ga", 0.8333, 1.0, 0.1681], ["Ga", 0.6667, 0.1667, 0.1681], ["Ga", 0.8333, 0.5, 0.1681], ["Ga", 0.0, 0.8333, 0.1681], ["Ga", 1.0, 0.3333, 0.1681], ["N", 0.0, 0.5, 0.1819], ["N", 0.1667, 0.8333, 0.1819], ["N", 0.0, 0.0, 0.1819], ["N", 0.1667, 0.3333, 0.1819], ["N", 0.3333, 0.6667, 0.1819], ["N", 0.3333, 0.1667, 0.1819], ["N", 0.5, 0.5, 0.1819], ["N", 0.6667, 0.8333, 0.1819], ["N", 0.5, 0.0, 0.1819], ["N", 0.6667, 0.3333, 0.1819], ["N", 0.8333, 0.6667, 0.1819], ["N", 0.8333, 0.1667, 0.1819], ["Ga", 0.0, 0.5, 0.2241], ["Ga", 0.1667, 0.8333, 0.2241], ["Ga", 0.0, 0.0, 0.2241], ["Ga", 0.1667, 0.3333, 0.2241], ["Ga", 0.3333, 0.6667, 0.2241], ["Ga", 0.3333, 0.1667, 0.2241], ["Ga", 0.5, 0.5, 0.2241], ["Ga", 0.6667, 0.8333, 0.2241], ["Ga", 0.5, 0.0, 0.2241], ["Ga", 0.6667, 0.3333, 0.2241], ["Ga", 0.8333, 0.6667, 0.2241], ["Ga", 0.8333, 0.1667, 0.2241], ["N", 0.1667, 0.6667, 0.2379], ["N", 0.3333, 1.0, 0.2379], ["N", 0.1667, 0.1667, 0.2379], ["N", 0.3333, 0.5, 0.2379], ["N", 0.5, 0.8333, 0.2379], ["N", 0.5, 0.3333, 0.2379], ["N", 0.6667, 0.6667, 0.2379], ["N", 0.8333, 1.0, 0.2379], ["N", 0.6667, 0.1667, 0.2379], ["N", 0.8333, 0.5, 0.2379], ["N", 0.0, 0.8333, 0.2379], ["N", 1.0, 0.3333, 0.2379], ["H", 0.3333, 1.0, 0.2599], ["H", 0.1667, 0.1667, 0.2599], ["H", 0.3333, 0.5, 0.2599], ["H", 0.5, 0.8333, 0.2599], ["H", 0.6667, 0.6667, 0.2599], ["H", 0.6667, 0.1667, 0.2599], ["H", 0.8333, 0.5, 0.2599], ["H", 0.0, 0.8333, 0.2599], ["H", 1.0, 0.3333, 0.2599], ["O", 0.8223, 0.6322, 0.6443], ["Y", 0.616, 0.2409, 0.8712], ["Y", 0.7759, 0.8979, 0.7411], ["O", 0.2579, 0.7545, 0.7379], ["Y", 0.249, 0.0453, 0.9383], ["O", 0.5311, 0.5175, 0.963], ["O", 0.6422, 0.6719, 0.7493], ["Y", 0.5943, 0.8675, 0.8708], ["O", 0.1859, 0.8072, 0.6453], ["O", 0.7922, 0.9985, 0.8984], ["Y", 0.668, 0.4809, 0.9349], ["O", 0.2496, 0.2482, 0.787], ["O", 0.148, 0.3569, 0.9078], ["O", 0.3906, 0.3117, 0.7261], ["Y", 0.4539, 0.9606, 0.7404], ["O", 0.0478, 0.1564, 0.8368], ["O", 0.3137, 0.9789, 0.7768], ["O", 0.074, 0.8507, 0.6975], ["O", 0.7958, 0.0068, 0.7817], ["B", 0.4345, 0.2092, 0.7182], ["Y", 0.1317, 0.8846, 0.7441], ["O", 0.3231, 0.0599, 0.7185], ["O", 0.9855, 0.4956, 0.9605], ["O", 0.5446, 0.2166, 0.9193], ["Y", 0.0771, 0.5325, 0.7481], ["O", 0.5074, 0.4676, 0.9035], ["Y", 0.8841, 0.1657, 0.8637], ["O", 0.0367, 0.992, 0.9579], ["O", 0.2281, 0.0211, 0.892], ["Y", 0.3471, 0.348, 0.6748], ["O", 0.471, 0.8283, 0.7774], ["Y", 0.2318, 0.1519, 0.8549], ["O", 0.0506, 0.411, 0.8487], ["O", 0.088, 0.5433, 0.6959], ["Y", 0.0128, 0.0002, 0.6816], ["O", 0.6626, 0.3054, 0.9626], ["Y", 0.2668, 0.8545, 0.8713], ["O", 0.7639, 0.9451, 0.8382], ["O", 0.0434, 0.7018, 0.7753], ["Y", 0.0195, 0.6722, 0.9361], ["O", 0.4573, 0.5755, 0.6878], ["O", 0.0691, 0.7032, 0.8378], ["O", 0.6218, 0.1514, 0.7844], ["Y", 0.3192, 0.6546, 0.6992], ["O", 0.4004, 0.8313, 0.8392], ["B", 0.0285, 0.7994, 0.8297], ["O", 0.0102, 0.9937, 0.7485], ["Y", 0.6686, 0.6762, 0.6696], ["O", 0.4183, 0.542, 0.8098], ["Y", 0.4473, 0.2041, 0.7868], ["Y", 0.8349, 0.9582, 0.9403], ["Y", 0.1622, 0.2539, 0.7425], ["O", 0.1141, 0.2223, 0.6954], ["O", 0.3077, 0.3798, 0.8542], ["O", 0.7507, 0.5368, 0.6968], ["Y", 0.2337, 0.5092, 0.8763], ["O", 0.4467, 0.227, 0.8394], ["O", 0.5335, 0.4596, 0.6444], ["B", 0.5708, 0.1882, 0.9465], ["O", 0.849, 0.5732, 0.9061], ["O", 0.2094, 0.8458, 0.9587], ["Y", 0.6429, 0.4745, 0.7384], ["O", 0.84, 0.6662, 0.9599], ["O", 0.2798, 0.1413, 0.6471], ["O", 0.5025, 0.0534, 0.9588], ["O", 0.669, 0.0125, 0.7274], ["O", 0.5345, 0.0667, 0.6451], ["Y", 0.442, 0.8239, 0.9404], ["Y", 0.9316, 0.9749, 0.809], ["O", 0.9918, 0.3005, 0.7523], ["Y", 0.9353, 0.5159, 0.8696], ["O", 0.4397, 0.8861, 0.6928], ["O", 0.9509, 0.9278, 0.6408], ["O", 0.1905, 0.3798, 0.6457], ["Y", 0.6676, 0.0038, 0.676], ["O", 0.7434, 0.4388, 0.8443], ["Y", 0.6226, 0.9868, 0.8074], ["O", 0.1927, 0.5553, 0.7893], ["B", 0.5161, 0.5866, 0.8926], ["O", 0.8308, 0.4538, 0.7555], ["Y", 0.3391, 0.0001, 0.6714], ["O", 0.6225, 0.8201, 0.6448], ["O", 0.3414, 0.2301, 0.962], ["Y", 0.4335, 0.6191, 0.7678], ["O", 0.1264, 0.9386, 0.8327], ["Y", 0.531, 0.4727, 0.835], ["O", 0.8369, 0.1392, 0.9597], ["O", 0.2694, 0.4993, 0.7361], ["Y", 0.2551, 0.7706, 0.7978], ["Y", 0.8389, 0.5419, 0.7986], ["O", 0.7919, 0.8905, 0.6939], ["O", 0.4374, 0.6397, 0.906], ["Y", 0.0005, 0.6623, 0.6717], ["Y", 0.9994, 0.3299, 0.6733], ["O", 0.1433, 0.6544, 0.8955], ["O", 0.6339, 0.8388, 0.9598], ["O", 0.5436, 0.2272, 0.7391], ["O", 0.6613, 0.0982, 0.8523], ["Y", 0.1886, 0.3784, 0.8127], ["O", 0.7828, 0.2586, 0.6941], ["O", 0.8499, 0.1478, 0.6462], ["O", 0.611, 0.4451, 0.7902], ["O", 0.8423, 0.3083, 0.8928], ["Y", 0.7691, 0.2297, 0.745], ["Y", 0.9704, 0.3245, 0.9349], ["O", 0.9329, 0.4551, 0.6446], ["O", 0.897, 0.756, 0.8192], ["O", 0.5861, 0.6519, 0.8681], ["O", 0.4467, 0.9045, 0.8985], ["Y", 0.3299, 0.4398, 0.9417], ["Y", 0.6943, 0.3632, 0.6681], ["O", 0.1339, 0.3257, 0.9637], ["O", 0.4884, 0.2422, 0.6882], ["O", 0.3181, 0.627, 0.9609]]}, "structure_after_r2scan": {"lattice_angstrom": [[9.567, 5.524, 0.0], [-9.567, 5.524, 0.0], [0.0, 0.0, 46.364]], "sites_fractional": [["Ga", 0.9874, 0.489, 0.6063], ["Ga", 0.1668, 0.829, 0.6063], ["Ga", 0.9972, 0.9954, 0.6059], ["Ga", 0.1681, 0.3372, 0.6071], ["Ga", 0.333, 0.665, 0.5992], ["Ga", 0.3225, 0.1613, 0.6071], ["Ga", 0.5069, 0.4955, 0.6064], ["Ga", 0.663, 0.8341, 0.6063], ["Ga", 0.5024, 0.0089, 0.6071], ["Ga", 0.6643, 0.3306, 0.5954], ["Ga", 0.8343, 0.6698, 0.6054], ["Ga", 0.8369, 0.1617, 0.6069], ["N", 0.1601, 0.6568, 0.592], ["N", 0.3317, 0.9991, 0.5923], ["N", 0.1623, 0.1684, 0.5918], ["N", 0.3404, 0.5005, 0.5918], ["N", 0.4962, 0.838, 0.5916], ["N", 0.493, 0.3247, 0.5904], ["N", 0.6656, 0.6674, 0.5918], ["N", 0.8299, 0.9955, 0.5911], ["N", 0.6719, 0.1661, 0.5907], ["N", 0.8305, 0.5008, 0.5898], ["N", 0.0033, 0.8304, 0.5909], ["N", 0.9994, 0.3312, 0.5918], ["Ga", 0.1643, 0.6657, 0.5492], ["Ga", 0.333, 0.0002, 0.5502], ["Ga", 0.1654, 0.1666, 0.5501], ["Ga", 0.334, 0.4982, 0.5492], ["Ga", 0.5013, 0.8356, 0.5491], ["Ga", 0.4962, 0.3319, 0.5483], ["Ga", 0.6668, 0.6673, 0.5499], ["Ga", 0.8334, 0.9994, 0.5497], ["Ga", 0.6679, 0.1639, 0.5485], ["Ga", 0.8355, 0.5029, 0.5481], ["Ga", 0.0007, 0.8336, 0.5495], ["Ga", 1.0, 0.3326, 0.55], ["N", 0.0, 0.5, 0.5353], ["N", 0.1667, 0.8333, 0.5353], ["N", 0.0, 0.0, 0.5353], ["N", 0.1667, 0.3333, 0.5353], ["N", 0.3333, 0.6667, 0.5353], ["N", 0.3333, 0.1667, 0.5353], ["N", 0.5, 0.5, 0.5353], ["N", 0.6667, 0.8333, 0.5353], ["N", 0.5, 0.0, 0.5353], ["N", 0.6667, 0.3333, 0.5353], ["N", 0.8333, 0.6667, 0.5353], ["N", 0.8333, 0.1667, 0.5353], ["Ga", 0.0, 0.5, 0.4931], ["Ga", 0.1667, 0.8333, 0.4931], ["Ga", 0.0, 0.0, 0.4931], ["Ga", 0.1667, 0.3333, 0.4931], ["Ga", 0.3333, 0.6667, 0.4931], ["Ga", 0.3333, 0.1667, 0.4931], ["Ga", 0.5, 0.5, 0.4931], ["Ga", 0.6667, 0.8333, 0.4931], ["Ga", 0.5, 0.0, 0.4931], ["Ga", 0.6667, 0.3333, 0.4931], ["Ga", 0.8333, 0.6667, 0.4931], ["Ga", 0.8333, 0.1667, 0.4931], ["N", 0.1667, 0.6667, 0.4793], ["N", 0.3333, 1.0, 0.4793], ["N", 0.1667, 0.1667, 0.4793], ["N", 0.3333, 0.5, 0.4793], ["N", 0.5, 0.8333, 0.4793], ["N", 0.5, 0.3333, 0.4793], ["N", 0.6667, 0.6667, 0.4793], ["N", 0.8333, 1.0, 0.4793], ["N", 0.6667, 0.1667, 0.4793], ["N", 0.8333, 0.5, 0.4793], ["N", 0.0, 0.8333, 0.4793], ["N", 1.0, 0.3333, 0.4793], ["Ga", 0.1667, 0.6667, 0.4371], ["Ga", 0.3333, 1.0, 0.4371], ["Ga", 0.1667, 0.1667, 0.4371], ["Ga", 0.3333, 0.5, 0.4371], ["Ga", 0.5, 0.8333, 0.4371], ["Ga", 0.5, 0.3333, 0.4371], ["Ga", 0.6667, 0.6667, 0.4371], ["Ga", 0.8333, 1.0, 0.4371], ["Ga", 0.6667, 0.1667, 0.4371], ["Ga", 0.8333, 0.5, 0.4371], ["Ga", 0.0, 0.8333, 0.4371], ["Ga", 1.0, 0.3333, 0.4371], ["N", 0.0, 0.5, 0.4233], ["N", 0.1667, 0.8333, 0.4233], ["N", 0.0, 0.0, 0.4233], ["N", 0.1667, 0.3333, 0.4233], ["N", 0.3333, 0.6667, 0.4233], ["N", 0.3333, 0.1667, 0.4233], ["N", 0.5, 0.5, 0.4233], ["N", 0.6667, 0.8333, 0.4233], ["N", 0.5, 0.0, 0.4233], ["N", 0.6667, 0.3333, 0.4233], ["N", 0.8333, 0.6667, 0.4233], ["N", 0.8333, 0.1667, 0.4233], ["Ga", 0.0, 0.5, 0.3811], ["Ga", 0.1667, 0.8333, 0.3811], ["Ga", 0.0, 0.0, 0.3811], ["Ga", 0.1667, 0.3333, 0.3811], ["Ga", 0.3333, 0.6667, 0.3811], ["Ga", 0.3333, 0.1667, 0.3811], ["Ga", 0.5, 0.5, 0.3811], ["Ga", 0.6667, 0.8333, 0.3811], ["Ga", 0.5, 0.0, 0.3811], ["Ga", 0.6667, 0.3333, 0.3811], ["Ga", 0.8333, 0.6667, 0.3811], ["Ga", 0.8333, 0.1667, 0.3811], ["N", 0.1667, 0.6667, 0.3673], ["N", 0.3333, 1.0, 0.3673], ["N", 0.1667, 0.1667, 0.3673], ["N", 0.3333, 0.5, 0.3673], ["N", 0.5, 0.8333, 0.3673], ["N", 0.5, 0.3333, 0.3673], ["N", 0.6667, 0.6667, 0.3673], ["N", 0.8333, 1.0, 0.3673], ["N", 0.6667, 0.1667, 0.3673], ["N", 0.8333, 0.5, 0.3673], ["N", 0.0, 0.8333, 0.3673], ["N", 1.0, 0.3333, 0.3673], ["H", 0.3333, 1.0, 0.3453], ["H", 0.1667, 0.1667, 0.3453], ["H", 0.3333, 0.5, 0.3453], ["H", 0.5, 0.8333, 0.3453], ["H", 0.6667, 0.6667, 0.3453], ["H", 0.6667, 0.1667, 0.3453], ["H", 0.8333, 0.5, 0.3453], ["H", 0.0, 0.8333, 0.3453], ["H", 1.0, 0.3333, 0.3453], ["Ga", 0.9986, 0.5005, 0.0003], ["Ga", 0.1757, 0.8369, 0.9994], ["Ga", 0.0123, 0.0005, 0.9982], ["Ga", 0.1604, 0.3311, 0.0016], ["Ga", 0.3278, 0.6574, 1.0], ["Ga", 0.3377, 0.185, 0.0005], ["Ga", 0.5083, 0.5051, 0.0015], ["Ga", 0.6599, 0.8324, 0.9992], ["Ga", 0.5023, 0.0131, 0.0006], ["Ga", 0.6706, 0.3329, 0.0027], ["Ga", 0.8347, 0.6704, 0.9995], ["Ga", 0.8366, 0.1639, 0.9995], ["N", 0.1669, 0.6669, 0.0136], ["N", 0.3351, 0.0106, 0.0131], ["N", 0.1656, 0.1677, 0.0148], ["N", 0.335, 0.4968, 0.0145], ["N", 0.4937, 0.8372, 0.0123], ["N", 0.5075, 0.3385, 0.0154], ["N", 0.6712, 0.6747, 0.0144], ["N", 0.8375, 0.9959, 0.012], ["N", 0.6722, 0.1664, 0.0146], ["N", 0.8337, 0.5028, 0.0141], ["N", 0.0068, 0.8334, 0.0131], ["N", 0.9951, 0.3339, 0.0147], ["Ga", 0.1665, 0.6668, 0.0558], ["Ga", 0.3331, 0.0014, 0.0557], ["Ga", 0.166, 0.1663, 0.0563], ["Ga", 0.3335, 0.4994, 0.0562], ["Ga", 0.499, 0.8337, 0.0554], ["Ga", 0.5005, 0.3339, 0.0568], ["Ga", 0.6678, 0.6681, 0.0561], ["Ga", 0.8345, 0.9991, 0.0549], ["Ga", 0.6679, 0.1664, 0.0565], ["Ga", 0.8338, 0.501, 0.0561], ["Ga", 0.0009, 0.8336, 0.0554], ["Ga", 0.999, 0.3334, 0.0563], ["N", 0.0, 0.5, 0.0698], ["N", 0.1667, 0.8333, 0.0698], ["N", 0.0, 0.0, 0.0698], ["N", 0.1667, 0.3333, 0.0698], ["N", 0.3333, 0.6667, 0.0698], ["N", 0.3333, 0.1667, 0.0698], ["N", 0.5, 0.5, 0.0698], ["N", 0.6667, 0.8333, 0.0698], ["N", 0.5, 0.0, 0.0698], ["N", 0.6667, 0.3333, 0.0698], ["N", 0.8333, 0.6667, 0.0698], ["N", 0.8333, 0.1667, 0.0698], ["Ga", 0.0, 0.5, 0.112], ["Ga", 0.1667, 0.8333, 0.112], ["Ga", 0.0, 0.0, 0.112], ["Ga", 0.1667, 0.3333, 0.112], ["Ga", 0.3333, 0.6667, 0.112], ["Ga", 0.3333, 0.1667, 0.112], ["Ga", 0.5, 0.5, 0.112], ["Ga", 0.6667, 0.8333, 0.112], ["Ga", 0.5, 0.0, 0.112], ["Ga", 0.6667, 0.3333, 0.112], ["Ga", 0.8333, 0.6667, 0.112], ["Ga", 0.8333, 0.1667, 0.112], ["N", 0.1667, 0.6667, 0.1258], ["N", 0.3333, 1.0, 0.1258], ["N", 0.1667, 0.1667, 0.1258], ["N", 0.3333, 0.5, 0.1258], ["N", 0.5, 0.8333, 0.1258], ["N", 0.5, 0.3333, 0.1258], ["N", 0.6667, 0.6667, 0.1258], ["N", 0.8333, 1.0, 0.1258], ["N", 0.6667, 0.1667, 0.1258], ["N", 0.8333, 0.5, 0.1258], ["N", 0.0, 0.8333, 0.1258], ["N", 1.0, 0.3333, 0.1258], ["Ga", 0.1667, 0.6667, 0.1681], ["Ga", 0.3333, 1.0, 0.1681], ["Ga", 0.1667, 0.1667, 0.1681], ["Ga", 0.3333, 0.5, 0.1681], ["Ga", 0.5, 0.8333, 0.1681], ["Ga", 0.5, 0.3333, 0.1681], ["Ga", 0.6667, 0.6667, 0.1681], ["Ga", 0.8333, 1.0, 0.1681], ["Ga", 0.6667, 0.1667, 0.1681], ["Ga", 0.8333, 0.5, 0.1681], ["Ga", 0.0, 0.8333, 0.1681], ["Ga", 1.0, 0.3333, 0.1681], ["N", 0.0, 0.5, 0.1819], ["N", 0.1667, 0.8333, 0.1819], ["N", 0.0, 0.0, 0.1819], ["N", 0.1667, 0.3333, 0.1819], ["N", 0.3333, 0.6667, 0.1819], ["N", 0.3333, 0.1667, 0.1819], ["N", 0.5, 0.5, 0.1819], ["N", 0.6667, 0.8333, 0.1819], ["N", 0.5, 0.0, 0.1819], ["N", 0.6667, 0.3333, 0.1819], ["N", 0.8333, 0.6667, 0.1819], ["N", 0.8333, 0.1667, 0.1819], ["Ga", 0.0, 0.5, 0.2241], ["Ga", 0.1667, 0.8333, 0.2241], ["Ga", 0.0, 0.0, 0.2241], ["Ga", 0.1667, 0.3333, 0.2241], ["Ga", 0.3333, 0.6667, 0.2241], ["Ga", 0.3333, 0.1667, 0.2241], ["Ga", 0.5, 0.5, 0.2241], ["Ga", 0.6667, 0.8333, 0.2241], ["Ga", 0.5, 0.0, 0.2241], ["Ga", 0.6667, 0.3333, 0.2241], ["Ga", 0.8333, 0.6667, 0.2241], ["Ga", 0.8333, 0.1667, 0.2241], ["N", 0.1667, 0.6667, 0.2379], ["N", 0.3333, 1.0, 0.2379], ["N", 0.1667, 0.1667, 0.2379], ["N", 0.3333, 0.5, 0.2379], ["N", 0.5, 0.8333, 0.2379], ["N", 0.5, 0.3333, 0.2379], ["N", 0.6667, 0.6667, 0.2379], ["N", 0.8333, 1.0, 0.2379], ["N", 0.6667, 0.1667, 0.2379], ["N", 0.8333, 0.5, 0.2379], ["N", 0.0, 0.8333, 0.2379], ["N", 1.0, 0.3333, 0.2379], ["H", 0.3333, 1.0, 0.2599], ["H", 0.1667, 0.1667, 0.2599], ["H", 0.3333, 0.5, 0.2599], ["H", 0.5, 0.8333, 0.2599], ["H", 0.6667, 0.6667, 0.2599], ["H", 0.6667, 0.1667, 0.2599], ["H", 0.8333, 0.5, 0.2599], ["H", 0.0, 0.8333, 0.2599], ["H", 1.0, 0.3333, 0.2599], ["O", 0.8263, 0.65, 0.6442], ["Y", 0.6154, 0.2453, 0.8713], ["Y", 0.7699, 0.8978, 0.7413], ["O", 0.2577, 0.7547, 0.7385], ["Y", 0.2561, 0.0485, 0.9381], ["O", 0.5308, 0.5193, 0.9627], ["O", 0.634, 0.6709, 0.7478], ["Y", 0.5912, 0.8734, 0.8713], ["O", 0.1858, 0.807, 0.6451], ["O", 0.7928, 0.0078, 0.899], ["Y", 0.6683, 0.4836, 0.9347], ["O", 0.2392, 0.2407, 0.787], ["O", 0.1493, 0.367, 0.9073], ["O", 0.3886, 0.3147, 0.726], ["Y", 0.4513, 0.9627, 0.7404], ["O", 0.0463, 0.1602, 0.8381], ["O", 0.3112, 0.9801, 0.777], ["O", 0.0749, 0.8459, 0.698], ["O", 0.798, 0.0024, 0.7826], ["B", 0.4298, 0.2101, 0.7184], ["Y", 0.1297, 0.8872, 0.744], ["O", 0.3167, 0.0618, 0.7183], ["O", 0.9885, 0.5012, 0.9602], ["O", 0.5434, 0.2196, 0.9196], ["Y", 0.0743, 0.5337, 0.7475], ["O", 0.5115, 0.4765, 0.9031], ["Y", 0.8834, 0.1725, 0.8642], ["O", 0.0383, 0.9933, 0.9578], ["O", 0.2315, 0.0286, 0.892], ["Y", 0.3433, 0.349, 0.6741], ["O", 0.4705, 0.8313, 0.7776], ["Y", 0.2323, 0.1576, 0.855], ["O", 0.0508, 0.4165, 0.8489], ["O", 0.0836, 0.5432, 0.6958], ["Y", 0.008, 0.9982, 0.6862], ["O", 0.6648, 0.3092, 0.9625], ["Y", 0.2642, 0.8594, 0.8709], ["O", 0.7615, 0.9487, 0.8394], ["O", 0.0413, 0.7037, 0.7752], ["Y", 0.0195, 0.6774, 0.9359], ["O", 0.4493, 0.5767, 0.6866], ["O", 0.0703, 0.7056, 0.8374], ["O", 0.6217, 0.1539, 0.7845], ["Y", 0.3139, 0.6566, 0.6988], ["O", 0.3972, 0.8304, 0.8398], ["B", 0.0269, 0.8, 0.83], ["O", 0.0082, 0.9982, 0.7415], ["Y", 0.6629, 0.6749, 0.6701], ["O", 0.417, 0.5367, 0.808], ["Y", 0.4459, 0.2053, 0.7869], ["Y", 0.8374, 0.9658, 0.9404], ["Y", 0.1589, 0.2564, 0.7418], ["O", 0.1136, 0.2265, 0.6948], ["O", 0.3085, 0.386, 0.854], ["O", 0.7435, 0.5345, 0.6961], ["Y", 0.2357, 0.5181, 0.8756], ["O", 0.4466, 0.2317, 0.8393], ["O", 0.5338, 0.4628, 0.6441], ["B", 0.5714, 0.1922, 0.9466], ["O", 0.8493, 0.5789, 0.9059], ["O", 0.2115, 0.8474, 0.9587], ["Y", 0.6369, 0.4745, 0.7381], ["O", 0.8393, 0.6659, 0.9601], ["O", 0.298, 0.1548, 0.6461], ["O", 0.5028, 0.0571, 0.9589], ["O", 0.6659, 0.0138, 0.7277], ["O", 0.5313, 0.0666, 0.645], ["Y", 0.4428, 0.8291, 0.9401], ["Y", 0.9274, 0.9736, 0.8122], ["O", 0.9872, 0.3014, 0.7511], ["Y", 0.9354, 0.5206, 0.8694], ["O", 0.4361, 0.8887, 0.6928], ["O", 0.9801, 0.9597, 0.6432], ["O", 0.1886, 0.3848, 0.6453], ["Y", 0.6634, 0.0031, 0.6758], ["O", 0.7431, 0.4416, 0.8441], ["Y", 0.6237, 0.9898, 0.8071], ["O", 0.192, 0.5555, 0.7888], ["B", 0.5181, 0.5942, 0.8919], ["O", 0.8282, 0.4562, 0.7548], ["Y", 0.3344, 0.0016, 0.6712], ["O", 0.6238, 0.8226, 0.6445], ["O", 0.3429, 0.2318, 0.9619], ["Y", 0.4275, 0.6208, 0.767], ["O", 0.1216, 0.9397, 0.8341], ["Y", 0.5315, 0.4764, 0.8346], ["O", 0.8397, 0.1464, 0.9598], ["O", 0.2647, 0.4994, 0.7352], ["Y", 0.2536, 0.7713, 0.7974], ["Y", 0.8372, 0.5418, 0.798], ["O", 0.7823, 0.8875, 0.694], ["O", 0.4409, 0.6488, 0.9056], ["Y", 0.9968, 0.6631, 0.6711], ["Y", 0.9968, 0.3302, 0.673], ["O", 0.1426, 0.6601, 0.8954], ["O", 0.6363, 0.8443, 0.9595], ["O", 0.5377, 0.2259, 0.7396], ["O", 0.6595, 0.1018, 0.8524], ["Y", 0.1881, 0.3791, 0.8124], ["O", 0.7796, 0.2588, 0.6943], ["O", 0.8419, 0.152, 0.6461], ["O", 0.6111, 0.4465, 0.7898], ["O", 0.8406, 0.3144, 0.8928], ["Y", 0.7663, 0.2334, 0.7442], ["Y", 0.9715, 0.3303, 0.9346], ["O", 0.9279, 0.4564, 0.6444], ["O", 0.8954, 0.7556, 0.8193], ["O", 0.5839, 0.6575, 0.867], ["O", 0.4427, 0.9106, 0.8987], ["Y", 0.3314, 0.4466, 0.9411], ["Y", 0.6884, 0.3575, 0.6683], ["O", 0.1365, 0.3305, 0.9632], ["O", 0.4867, 0.2428, 0.6889], ["O", 0.3216, 0.6321, 0.9607]]}, "definitions": "The barrier for holes is the channel's valence edge less the insulator's, and that for electrons is the insulator's conduction edge less the channel's. By our own rule, the glass's valence edge passes over one filled level for every 20 anions, which in oxides usually puts it 0.2 to 0.7 eV under the highest, and with nitrogen can put it further. Its conduction edge passes over up to as many empty levels that are spread over fewer than ten atoms.", "run_times": ["r²SCAN and HSE06 on the channel's crystal (4 atoms): 11 s on 16 vCPUs (Intel Xeon).", "melt, quench and vibrations of the glass with PET-MAD, 6 runs (100 atoms): 1,810 to 1,949 s each on 4 vCPUs (AMD EPYC).", "r²SCAN relaxation of the glass in the DFT code, 6 runs (100 atoms): 137 to 576 s each on 16 vCPUs (Intel Xeon).", "levels of the glass in the DFT code, once with HSE06 and twice with dielectric-dependent PBE0, 6 runs (100 atoms): 255 to 721 s each on 16 vCPUs (Intel Xeon).", "melt and quench of the insulator on the channel with PET-MAD, 10 runs (282 atoms): 1,181 to 2,729 s each on 16 vCPUs (AMD EPYC).", "r²SCAN relaxation of the stack in the DFT code, 10 runs (372 atoms): 343 to 1,846 s each on 16 vCPUs (Intel Xeon)."]}